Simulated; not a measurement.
{"formula": "ScOF", "space_group": "P2_1/c", "property": "large polarons", "method": {"name": "r²SCAN, by Fröhlich's model and Feynman's solution of it, from the band masses, the Born charges and the vibrations at Γ", "program": "dft", "known_error": "In our tests on six simple semiconductors and halides, the electrons' coupling lay within 20% of the value that follows from measurements in five (listed by Devreese, arXiv:cond-mat/0004497) and was half of it in CuCl (whose measured phonon we took from memory), and holes, edges of d or f bands and compounds of Pb, Bi or Po weren't tested."}, "notes": ["Masses are in electron masses, at the polar phonons' energy from each band edge, and α is the Fröhlich coupling. The model leaves out short-range forces, which can trap a carrier whatever its α.", "Here k is in the reciprocal vectors of the cell that is given.", "The remaining notes are on the crystal's structure and ground state.", "The gap in r²SCAN is typically 20 to 30% too narrow, by our tests."], "caution": "The crystal's structure or ground state is in some doubt; see the notes after the results.", "structure": {"cell": {"a": 5.167, "b": 5.146, "c": 5.237, "beta": 99.78}, "sites": [["Sc", "4e", 0.1919, 0.0274, 0.2876], ["O", "4e", 0.0441, 0.7462, 0.5124], ["F", "4e", 0.4424, 0.1725, 0.6597]], "relaxed_in": "r²SCAN", "starting_structure": "a calculated one from the Materials Project"}, "values": {"electron_frohlich_coupling": 4.82, "electron_polaron_binding_meV": 405, "electron_polaron_mass_m_e": 15, "hole_frohlich_coupling": 4.6, "hole_polaron_binding_meV": 383, "hole_polaron_mass_m_e": null, "mean_longitudinal_polar_phonon_meV": 78}, "ground_state": {"method": "r²SCAN", "program": "dft", "energy_above_hull_meV_per_atom": 0, "magnetic_order": "none"}, "notes_on_the_results": {"notes": ["ε∞ is 3.51 and ε₀ is 12.3, and 1/ε∞ − 1/ε₀, as a mean over directions, is 0.203. The longitudinal polar modes that screen most lie between 68 and 90 meV.", "Electrons, at the zone-boundary point k = (0.5, 0, 0): the conductivity mass is 3.8, and α uses ⟨√m⟩² = 3.2. Summed over the polar modes, α is 4.82, and with a mean phonon of 78 meV the length √(ħ/2mω) is 3.9 Å. The polaron is bound by 405 meV, and its mass is 15. By direction and band, the masses run from about 1.8 to 6.4 or more, so one mass stands for them only roughly. So heavy a carrier, with so short a length, may really be a small polaron, which this model doesn't describe. Another valley at a point near k = (0, 0.19, 0), 0.09 eV further from the gap, is left out.", "Holes, at the zone-boundary point k = (0, 0.5, 0): the conductivity mass is 1.8, and α uses ⟨√m⟩² = 2.9, over 2 bands. Summed over the polar modes, α is 4.60, and with a mean phonon of 78 meV the length √(ħ/2mω) is 4.1 Å. The polaron is bound by 383 meV, and its mass is 14. With the band's anisotropy, the coupling adds to the polaron's mass, to first order, as α = 7.15 would in a round band. The bands' mixing, which is left out, would make the polaron heavier. By direction and band, the masses run from about 0.72 to 61 or more, so one mass stands for them only roughly. The polaron's mass counts as no value, since at so strong a coupling it rises steeply with any error in α, and the carrier may trap itself. Many carriers would lie further from the edge than the band was followed, so the conductivity mass and the polaron's mass are rough. Another valley at a point near k = (0.02, 0, −0.45), 0.06 eV further from the gap, is left out.", "Each band within 0.12 eV of an edge is calculated out to 0.4 Å⁻¹ from it, and interpolated smoothly between the calculated directions. The conductivity mass is from the carriers' mean squared speed in those bands, by Boltzmann's weights. Their kT is set to two fifths of the phonons' energy, so that a parabolic band's current would be carried at that energy.", "For the coupling and the range of masses, a band is taken as a parabola in each direction, which understates α and the polaron's mass where it flattens further out. Where it doesn't reach the phonons' energy, the parabola is fitted where it comes nearest to that, and is rough. In the coupling, a split-off band counts by its Boltzmann factor at 300 K, or is left out if it's over 0.04 eV away and flat in some direction. A polaron's mass is the conductivity mass times the factor that Feynman's whole solution gives for the ellipsoid that best fits its band.", "The remaining notes are on the crystal's structure and ground state.", "Learned potentials relaxed some other structures of this formula and put them higher, and DFT didn't calculate them, so one may still be lower."]}, "run_times": {"this_property": ["r²SCAN DFPT Γ-point phonons, permittivity and Born charges with their ground state (12 atoms, 72 k-points): 74 s on 16 vCPUs (AMD EPYC).", "r²SCAN single point with band energies, 12 runs (12 atoms, 72 k-points): from 6 s (bands at 9 k-points) to 24 s (bands at 15 k-points) on 4 vCPUs, summing to 2.3 min.", "Together these used 29 vCPU-minutes."]}}